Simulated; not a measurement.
{"formula": "ZrSnO4", "space_group": "Cmmm", "property": "Seebeck coefficient against doping and temperature", "of": {"carriers": "holes"}, "method": {"name": "Boltzmann equation at a constant relaxation time, on HSE06's bands with spin–orbit coupling, as our own script fitted them to its levels and r²SCAN's", "program": "The DFT code and BoltzTraP2 26.3.1"}, "notes": ["BoltzTraP2 interpolated the bands from 155 k-points that symmetry leaves distinct, and misses further points near the edges by about 1 meV.", "Each mass is that of one parabolic band with as many holes and the same conductivity or Seebeck coefficient.", "The values without an axis are for grains of all orientations side by side.", "While one sign of carrier conducts, the coefficient depends on how the relaxation time changes with energy, and not on its length. The second set of values has scattering in proportion to the density of states, which in doped crystals missed measurements by more, nearly always falling short, and sometimes had the wrong sign.", "Doping only moves the Fermi level in the static crystal's bands, which is crude at 10²¹ per cm³. Phonon drag and polarons are left out, and whether the crystal can be so doped or so heated isn't calculated.", "The remaining notes are on the crystal's structure and ground state.", "The gap in r²SCAN is typically 20 to 30% too narrow, by our tests."], "caution": "Some of these results are doubtful; see the notes after them.", "values": {"net_doping_per_cm3": [1e+18, 1e+19, 1e+20, 1e+21], "seebeck_coefficient_microvolt_per_K": {"300 K": [563, 366, 179, 53], "600 K": [656, 458, 265, 106], "900 K": [717, 519, 324, 152]}, "seebeck_coefficient_with_scattering_by_density_of_states_microvolt_per_K": {"300 K": [509, 313, 135, 22], "600 K": [599, 402, 210, 55], "900 K": [651, 453, 258, 86]}, "seebeck_coefficient_by_axis_microvolt_per_K": {"a": {"300 K": [560, 363, 176, 47], "600 K": [649, 451, 256, 93], "900 K": [703, 505, 310, 135]}, "b": {"300 K": [566, 369, 182, 56], "600 K": [661, 463, 270, 109], "900 K": [722, 524, 328, 154]}, "c": {"300 K": [562, 365, 179, 56], "600 K": [659, 461, 268, 114], "900 K": [726, 528, 333, 164]}}, "conductivity_over_relaxation_time_1e18_per_ohm_m_s": {"300 K": [0.016, 0.16, 1.6, 14], "600 K": [0.015, 0.15, 1.5, 13], "900 K": [0.014, 0.14, 1.4, 12]}, "conductivity_over_relaxation_time_by_axis_1e18_per_ohm_m_s": {"a": {"300 K": [0.017, 0.17, 1.6, 13], "600 K": [0.015, 0.15, 1.5, 12], "900 K": [0.013, 0.13, 1.3, 11]}, "b": {"300 K": [0.017, 0.17, 1.7, 15], "600 K": [0.016, 0.16, 1.6, 15], "900 K": [0.015, 0.15, 1.5, 14]}, "c": {"300 K": [0.014, 0.14, 1.4, 12], "600 K": [0.013, 0.13, 1.3, 12], "900 K": [0.013, 0.13, 1.3, 12]}}, "fermi_level_below_the_valence_band_top_eV": {"300 K": [-0.1, -0.04, 0.03, 0.19], "600 K": [-0.27, -0.15, -0.02, 0.18], "900 K": [-0.45, -0.27, -0.09, 0.15]}, "conductivity_mass_in_electron_masses": {"300 K": [1.8, 1.8, 1.8, 2.1], "600 K": [1.9, 1.9, 1.9, 2.2], "900 K": [2.1, 2.1, 2.1, 2.3]}, "seebeck_mass_in_electron_masses": {"300 K": [1.7, 1.7, 1.7, 1.8], "600 K": [1.8, 1.8, 1.8, 1.9], "900 K": [1.9, 1.9, 1.9, 2.1]}, "highest_power_factor_over_relaxation_time_1e10_W_per_m_K2_s": {"300 K": 5.3, "600 K": 15, "900 K": 29}, "doping_at_that_power_factor_per_cm3": {"300 K": 2e+20, "600 K": 7e+20, "900 K": 1e+21}, "seebeck_coefficient_at_that_power_factor_microvolt_per_K": {"300 K": 129, "600 K": 126, "900 K": 152}, "gap_of_these_bands_eV": 3.9}, "structure": {"cell": {"a": 6.799, "b": 6.866, "c": 3.218}, "sites": [["Zr", "2a", 0, 0, 0], ["Sn", "2c", 0.5, 0, 0.5], ["O", "4h", 0.1965, 0, 0.5], ["O", "4i", 0, 0.3076, 0]], "relaxed_in": "r²SCAN", "starting_structure": "a calculated one from the Alexandria database"}, "ground_state": {"method": "r²SCAN", "program": "dft", "energy_above_hull_meV_per_atom": 41, "magnetic_order": "none"}, "notes_on_the_results": {"notes": ["The bands are r²SCAN's, corrected by a fit to HSE06's own levels at 67 k-points. Near the edges the fit misses a point that is left out of it by about 2 meV, on average.", "The bands have a gap of 3.90 eV, against a gap of 2.84 eV in r²SCAN with spin–orbit coupling.", "Within 0.3 eV of their top, the valence bands have maxima at Γ (one valley).", "The highest power factor is sought among the dopings of 10¹⁷ to 10²¹ per cm³ that give the coefficient the carriers' own sign, and leave the Fermi level within 0.5 eV of the gap. At 900 K it is still rising at one of those limits.", "The remaining notes are on the crystal's structure and ground state.", "Learned potentials relaxed some other structures of this formula and put them higher, and DFT didn't calculate them, so one may still be lower."], "on_the_method": {"known_error": "In our only tests with gaps over 1 eV in r²SCAN, on three oxides and TiCoSb, whose gaps reach 2.2 eV, it fell short of all 14 measured coefficients, typically by a third."}}, "run_times": {"this_property": ["r²SCAN+SOC single point with band energies (6 atoms, 128 k-points, bands at 97 k-points): 9 s on 16 vCPUs (AMD EPYC).", "r²SCAN+SOC single point with band energies, 3 runs (6 atoms, 128 k-points): from 12 s (bands at 19 k-points) to 15 s (bands at 49 k-points) on 4 vCPUs (AMD EPYC), summing to 40 s.", "Gaussian-process model of a hybrid's correction to the bands, 3 runs: 1 to 2 s each on 4 vCPUs (AMD EPYC), summing to 5 s.", "HSE06+SOC single point with band energies, 2 runs (6 atoms, 64 k-points, light settings): 32 s (bands at 28 k-points) and 34 s (bands at 20 k-points) on 16 vCPUs (AMD EPYC).", "BoltzTraP2, band interpolation and Boltzmann transport (6 atoms, 5 bands, 155 irreducible k-points): 7 s on 4 vCPUs (AMD EPYC).", "BoltzTraP2, band interpolation and search for valleys (6 atoms, 5 bands, 155 irreducible k-points): 4 s on 4 vCPUs (AMD EPYC).", "Together these used 24 vCPU-minutes."]}}